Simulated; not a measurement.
{"formula": "PdZn2", "space_group": "C2/c", "property": "electric field gradients and quadrupole couplings", "method": {"name": "r²SCAN", "program": "our DFT code", "known_error": "In our tests on 74 crystals, 83 quadrupole couplings of various elements lay typically 10% from the measured ones, and within 25% four times in five, though small ones can be far off."}, "notes": ["The gradients are for atoms at rest. Vzz is the tensor's principal value of largest size. A coupling is the size of eQVzz/h, for the isotope's tabulated quadrupole moment Q (Stone, IAEA, INDC(NDS)-0833, 2021).", "The gradient at Pd is what is left of large parts that cancel. In our repeats of gradients over 0.3 × 10²¹ V/m² that passed our other checks, our DFT code's and VASP's sizes differed by over a quarter at 3 of 36 sites of Pd and 12 of 55 of Pt."], "caution": "Some of these results are doubtful; see the notes after them.", "values": {"sites": {"Pd": {"Vzz_1e21_V_per_m2": 1.2, "asymmetry": 0.38, "isotope": "105Pd", "quadrupole_coupling_size_MHz": 19.1, "highest_NQR_line_MHz": 5.57}, "Zn": {"Vzz_1e21_V_per_m2": 3.65, "asymmetry": 0.96, "Vzz_axis": "at 20° to its shortest bond (to Zn)", "isotope": "67Zn", "quadrupole_coupling_size_MHz": 10.8, "highest_NQR_line_MHz": 2.87}}}, "structure": {"cell": {"a": 7.919, "b": 4.741, "c": 5.888, "beta": 130.59}, "sites": [["Pd", "4e", 0, 0.1211, 0.25], ["Zn", "8f", 0.1677, 0.3792, 0.7492]], "relaxed_in": "r²SCAN", "starting_structure": "a calculated one from the Alexandria database"}, "ground_state": {"method": "r²SCAN", "program": "our DFT code", "energy_above_hull_meV_per_atom": 6, "magnetic_order": "none"}, "repeats": [{"of": "a calculation of field gradients", "report": ["Electric field gradients at Zn, by VASP in r²SCAN, for the crystal at rest. Vzz is the tensor's principal value of largest size, in 10²¹ V/m², and η its asymmetry. C_Q is the size of eQVzz/h, for ⁶⁷Zn, which has spin 5/2 and Q = +122 mb. Every atom is held where it was in our DFT code's calculation of the field gradients.", "Zn: Vzz = ±3.33 and η = 0.98, so ⁶⁷Zn has C_Q = 9.81 MHz and its highest NQR line at 2.60 MHz.", "Vzz at other sites: Pd +1.18.", "In our tests in r²SCAN, gradients of over 10²¹ V/m² differed between the two codes by 2.5% in the median, and by 14% or more at one site in ten.", "The number of sites follows from the structure, which the repeat holds, so it isn't checked."]}], "notes_on_the_results": {"notes": ["At Pd, a coarser mesh of k-points may change the gradient by up to a quarter, or by 0.04 × 10²¹ V/m² where it is small.", "Where the asymmetry is near 1, Vzz's sign and axis say little."]}, "run_times": {"this_property": ["Our DFT code, r²SCAN single point with electric field gradients, 2 runs (6 atoms): 12 s (2,352 k-points) and 22 s (4,860 k-points) on 16 vCPUs (AMD EPYC)."]}}